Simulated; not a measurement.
{"formula": "CsLiCoBr4", "space_group": "P2_1/m", "property": "orbital make-up of the electronic states", "method": {"name": "r²SCAN+U+rVV10 (U = 2.3 eV on Co), with Löwdin's projections of the states", "program": "our DFT code", "known_error": "In our tests on eleven compounds of Cr to Ni, VASP's U, which acts on other orbitals than our DFT code's, gave the d states 1 to 9 points more of the valence edge, in one made the lowest empty state another band's, and moved the d states' centre up by up to 0.4 eV and the anion's p down by up to 0.6 in the five where those were compared, while another choice of orbitals often changes a share by 10 to 60% of itself."}, "notes": ["Our DFT code projects the states on free atoms' orbitals, made orthogonal by Löwdin's method, and our own script averages over energy, so counts and shares are approximate.", "A shell's centre is the mean energy of the middle 80% of its filled states, over all its element's atoms, and its marks are the means around their 10% and 90% points. Its count includes its share of the bonds, so a formally empty shell has one too.", "Energies are from the valence-band top, and states are counted down to −12 eV, or −17 for Cs 5p and Br 4p. A shell may have gaps between its marks, so its centre is a mean and needn't be a level. Weight in a distant band can pull a mark far out, and the centre too.", "The U lowers the filled states of the shell that it acts on and raises the empty ones, so these figures depend on its size.", "The shares of the highest filled and the lowest empty state are means over any states that are degenerate with them. Those within 0.3 eV can differ, since a flatter band nearby can outweigh that state.", "The rest of the states lies in shells that aren't named, such as most elements' outer s, or in no orbital, as between the atoms. Most metals' empty p shells aren't projected on, so their neighbours' counts and shares take in part of that weight.", "The empty d shell of Cs isn't projected on, so the other atoms' shares take in part of that weight.", "These states are calculated without spin–orbit coupling, which would split Br 4p and Cs 5p.", "The remaining notes are on the crystal's structure and ground state.", "In our tests on five chlorides and bromides, the gap in r²SCAN with a U was up to 1.5 eV too narrow.", "r²SCAN+U+rVV10 can choose the wrong magnetic order, or give one to a crystal that really has none."], "caution": "The crystal's structure or ground state is in some doubt; see the notes after the results.", "structure": {"cell": {"a": 6.184, "b": 7.445, "c": 9.725, "beta": 106.35}, "sites": [["Cs", "2e", 0.2255, 0.25, 0.396], ["Li", "2e", 0.6224, 0.25, 1.0004], ["Co", "2e", 0.1279, 0.25, 0.8005], ["Br", "2e", 0.0331, 0.25, 1.0216], ["Br", "2e", 0.8105, 0.25, 0.5921], ["Br", "4f", 0.3811, 0.0015, 0.7963]], "relaxed_in": "r²SCAN+U+rVV10 (U = 2.3 eV on Co)", "starting_structure": "a calculated one from the Alexandria database"}, "values": {"filled_shells": {"Cs 5p": {"electrons_per_atom": 6.0, "centre_eV": -7.14, "lower_mark_eV": -7.2, "upper_mark_eV": -7.0}, "Co 3d": {"electrons_per_atom": 7.3, "centre_eV": -3.45, "lower_mark_eV": -5.0, "upper_mark_eV": -0.9}, "Br 4p": {"electrons_per_atom": 5.6, "centre_eV": -1.76, "lower_mark_eV": -3.4, "upper_mark_eV": -0.7}}, "shares_within_0.3_eV_of_the_valence_band_top_percent": {"Br 4p": 90, "Co 3d": 10, "the rest": 1}, "shares_within_0.3_eV_of_the_conduction_band_bottom_percent": {"Co 3d": 83, "Br 4p": 11, "the rest": 6}, "shares_of_the_highest_filled_state_percent": {"Br 4p": 91, "Co 3d": 9}, "shares_of_the_lowest_empty_state_percent": {"Co 3d": 82, "Br 4p": 11, "the rest": 7}}, "ground_state": {"method": "r²SCAN+U+rVV10", "program": "our DFT code", "energy_above_hull_meV_per_atom": 43, "magnetic_order": "antiferromagnetic"}, "notes_on_the_results": {"notes": ["The highest energy at which Cs 5p holds most of the states is −7.06 eV, and the next band begins 2.05 eV above that.", "The remaining notes are on the crystal's structure and ground state.", "The electrons with a U may settle in several states, and this is the lowest that a search found in this cell."]}, "run_times": {"this_property": ["Our DFT code, r²SCAN+U+rVV10 single point with density of states (28 atoms, 45 k-points, 250-point k-mesh for the density of states, spin-polarised): 3.9 min on 16 vCPUs (Intel Xeon)."]}}